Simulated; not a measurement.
{"formula": "Ba2Ge2Te5", "space_group": "Pna2_1", "property": "surface energy and band edges", "of": {"face": "(1 0 0)", "termination": "2 Te, with Ba at 0.43 Å beneath it as cut"}, "method": {"name": "r²SCAN+rVV10 on a slab, with HSE06 for the band edges that are marked so", "program": "dft", "known_error": "In our tests on ten faces, ionisation energies were on average 0.4 eV off in HSE06 and 0.8 in r²SCAN, and up to 1.1 and 1.7 too low (MgO), and seven faces' affinities 0.3 and 0.4 eV off on average, and up to 0.9 and 1.2; the surface energy is untested."}, "notes": ["The cut breaks 13.0 Ba–Te (3.56 to 3.72 Å) bonds per nm², for the two new faces together.", "The slab is bare and stoichiometric. A learned potential (PET-OMat) chose its cut and starting positions, from which r²SCAN+rVV10 relaxed it, with its middle held. A reconstruction may have been missed.", "The values leave out spin–orbit coupling.", "The remaining notes are on the crystal's structure and ground state.", "Without spin–orbit coupling, a narrow gap in r²SCAN+rVV10 of a compound of Sb, Te, Hg or Tl can be too wide as well as too narrow."], "structure": {"cell": {"a": 13.426, "b": 9.211, "c": 9.993}, "sites": [["Ba", "4a", 0.1658, 0.1044, 0], ["Ba", "4a", 0.181, 0.0613, 0.4829], ["Ge", "4a", 0.0223, 0.3213, 0.6901], ["Ge", "4a", 0.0634, 0.5246, 0.3563], ["Te", "4a", 0.0044, 0.9545, 0.2382], ["Te", "4a", 0.0551, 0.6774, 0.9483], ["Te", "4a", 0.0811, 0.7013, 0.5549], ["Te", "4a", 0.2116, 0.3766, 0.2624], ["Te", "4a", 0.2151, 0.3441, 0.7178]], "relaxed_in": "r²SCAN+rVV10", "starting_structure": "a calculated one from the Materials Project", "slab": {"atoms": 72, "thickness_A": 26.9, "surface_cell": {"a": 9.21, "b": 9.99, "gamma": 90.0}}}, "values": {"surface_energy_J_per_m2": 0.5, "ionisation_energy_eV": 4.4, "electron_affinity_eV": 3.43, "ionisation_energy_hse06_eV": 4.6, "electron_affinity_hse06_eV": 3.26, "gap_at_face_eV": 0.97, "tensile_surface_stress_averaged_over_directions_N_per_m": 0.0, "outer_atoms_move_out_from_slab_middle_A": {"Te": {"least": 0.0, "greatest": 0.18}}}, "ground_state": {"method": "r²SCAN+rVV10", "program": "dft", "energy_above_hull_meV_per_atom": 0, "magnetic_order": "none"}, "notes_on_the_results": {"notes": ["Another cut of this face gives 0.58 J/m²."]}, "run_times": {"this_property": ["The learned potential PET-OMat, first guess at the structure, which DFT may not use (36 atoms): 12 s on 4 vCPUs (AMD EPYC).", "The learned potential PET-OMat, screening and relaxations of candidate slabs, 5 runs: from 60 s (at most 128 atoms, 1 face) to 5.3 min (at most 128 atoms, 13 faces) on 16 vCPUs, summing to 11 min.", "r²SCAN+rVV10 relaxation in a fixed cell, 11 runs (cell with vacuum): from 47 s (36 atoms, 4 k-points, 7 steps) to 16 min (108 atoms, 12 k-points, 9 steps) on 16 vCPUs, summing to 41 min.", "r²SCAN+rVV10 single point, 23 runs: from 15 s (36 atoms, 4 k-points, cell with vacuum) to 6.6 min (108 atoms, 30 k-points, cell with vacuum) on 16 vCPUs, summing to 39 min.", "r²SCAN+rVV10 single point, 2 runs (108 atoms, 30 k-points, cell with vacuum): 7.0 to 8.8 min each on 32 vCPUs (AMD EPYC).", "r²SCAN+rVV10 single point with band energies, 6 runs: from 12 s (36 atoms, 8 k-points, bands at 1 k-point) to 12 min (108 atoms, 6 k-points, bands at 12 k-points, cell with vacuum) on 16 vCPUs, summing to 30 min.", "HSE06 single point with band energies (36 atoms, 4 k-points, bands at 3 k-points): 50 s on 32 vCPUs (AMD EPYC).", "HSE06 single point, 5 runs (cell with vacuum): from 1.7 min (36 atoms, 4 k-points) to 17 min (72 atoms, 6 k-points) on 16 vCPUs, summing to 33 min.", "Together these used 50 vCPU-hours.", "These runs were for 6 cuts of its faces together."]}}